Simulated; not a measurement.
{"formula": "ScBr3", "space_group": "R-3", "property": "effective masses", "method": {"name": "r²SCAN+rVV10 without spin–orbit coupling or phonons, as the bare bands' conductivity masses, averaged over each edge's carriers at 300 K", "program": "The DFT code and BoltzTraP2 26.3.1"}, "notes": ["A carrier's mass is the harmonic mean over directions.", "The distance to the next band is the least at one k-point, among the states within 0.1 eV of the edge.", "Coordinates of k are in the reciprocal axes of the conventional cell.", "The remaining notes are on the crystal's structure and ground state.", "The gap of a halide in r²SCAN+rVV10 is typically 25 to 35% too narrow, by our tests."], "caution": "Some of these results are doubtful; see the notes after them.", "structure": {"cell": {"a": 6.655, "c": 18.726}, "sites": [["Sc", "6c", 0, 0, 0.1664], ["Br", "18f", 0.0007, 0.3504, 0.4187]], "relaxed_in": "r²SCAN+rVV10", "starting_structure": "a calculated one from the Materials Cloud three-dimensional crystals database, as copied in the data set Massive Atomic Diversity"}, "values": {"electron_mass_mₑ": 3.9, "electron_masses_by_direction_mₑ": {"in the ab plane": 2.8, "along c": 14}, "electron_density_of_states_mass_mₑ": 11, "effective_density_of_conduction_states_at_300_K_per_cm3": 9.4e+20, "conduction_bottom_at": "zone-boundary point k = (0.5, 0, 0.5)", "distance_to_the_next_conduction_band_eV": 0.01, "hole_mass_mₑ": 1.5, "hole_masses_by_direction_mₑ": {"in the ab plane": 3.7, "along c": 0.67}, "hole_density_of_states_mass_mₑ": 3.2, "effective_density_of_valence_states_at_300_K_per_cm3": 1.4e+20, "valence_top_at": "Γ", "distance_to_the_next_valence_band_eV": 0.0}, "ground_state": {"method": "r²SCAN+rVV10", "program": "dft", "energy_above_hull_meV_per_atom": 0, "magnetic_order": "none"}, "notes_on_the_results": {"on_the_method": {"known_error": "We have no test on bands as narrow as its electrons', whose masses depend strongly on the functional, and whose real carriers often hop as small polarons, while in our tests the holes' masses of nine semiconductors were 13% off HSE06's."}}, "run_times": {"this_property": ["r²SCAN+rVV10 single point with band energies, 3 runs (8 atoms, 50 k-points): from 5 s (bands at 2 k-points) to 8 s (bands at 43 k-points) on 4 vCPUs (AMD EPYC), summing to 20 s.", "r²SCAN+rVV10 single point with band energies, 4 runs (8 atoms, 50 k-points): from 9 s (bands at 320 k-points) to 12 s (bands at 263 k-points) on 16 vCPUs (AMD EPYC), summing to 41 s.", "BoltzTraP2, band interpolation and Boltzmann transport (8 atoms, 9 bands, 576 irreducible k-points): 25 s on 4 vCPUs (AMD EPYC).", "Together these used 14 vCPU-minutes."]}}